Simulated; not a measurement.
{"formula": "YPO4", "space_group": "I4_1/amd", "property": "the electronic and static permittivities, Born charges and optical vibrations at Γ", "method": {"name": "the dielectric response, starting from the crystal as relaxed in LDA", "program": "our DFT code", "run_in": "LDA", "as_run": ["Our DFT code calculated the response to a field and the vibrations at Γ by perturbation theory in LDA, for the relaxed crystal."], "by_quantity": ["birefringence: LDA, of the electrons alone, at long wavelengths; in size", "refractive index: LDA, of the electrons alone, at long wavelengths"], "in_general": "Perturbation theory gives the electronic permittivity and, except in most magnets, the Born charges. Where it can't take the ground state's functional, another stands in. Harmonic vibrations give the ions' part. Against measurements, r²SCAN's electronic permittivity was typically 5% off (HSE06's 2%), at worst 31% high or 66% low, and the top frequency 3%. Across 120 crystals, r²SCAN's static permittivity was typically 4% off below 20, and 21% above. Our DFT code gives the electrons' response and force constants. A repeat uses VASP. Our own scripts take slopes where runs give only forces or Berry phases, impose symmetry and sum rules, find the modes, and apply Gonze and Lee's formulas."}, "notes": ["Our DFT code calculated the response to a field and the vibrations at Γ by perturbation theory in LDA, for the relaxed crystal."], "values": {"electronic_permittivity": 3.36, "static_permittivity": 8.6, "refractive_index": 1.833, "birefringence": 0.104, "lowest_optical_vibration_at_Γ_in_cm⁻¹": 105, "highest_vibration_at_Γ_without_the_longitudinal_shift_in_cm⁻¹": 1062, "highest_vibration_at_Γ_with_the_longitudinal_shift_in_cm⁻¹": 1186}, "structure": {"origin_choice": 2, "cell": {"a": 6.812, "c": 5.961}, "sites": [["Y", "4a", 0, 0.75, 0.125], ["P", "4b", 0, 0.25, 0.375], ["O", "16h", 0, 0.0738, 0.2139]], "relaxed_in": "LDA", "starting_structure": "a measured one from the Crystallography Open Database"}, "notes_on_the_results": {"notes": ["Electronic permittivity ε∞, with the ions held: 3.23 in the plane of a and b and 3.62 along c, with a mean of 3.36. Well below the gap and above the vibrations, the mean gives a refractive index of 1.833, and the birefringence is 0.104, with the higher index for a field along c.", "Born charges in e, as means over directions: Y +3.92, P +3.78 (principal values +3.43, +3.43 and +4.48), O −1.93 (principal values −2.95, −1.80 and −1.03).", "Static permittivity, with the ions free and the cell held: 8.23 in the plane of a and b and 9.44 along c, with a mean of 8.63. Of the 5.27 that the ions add to the mean, 2.24 comes from the vibration at 231 cm⁻¹ (kinetic energy 46% O and 44% Y), 1.56 from that at 311 cm⁻¹ (49% Y and 46% O) and 0.55 from that at 990 cm⁻¹ (60% O and 40% P). The polar vibrations' mean frequency, weighted by what each adds and taken over inverse squares, is 288 cm⁻¹.", "Optical vibrations at Γ, without the longitudinal shift, run from 105 to 1062 cm⁻¹, and number 33. The lowest one's kinetic energy is 100% O, and the highest one's 60% O and 40% P. With the field that a long polar wave brings, the highest frequency in any direction is 1186 cm⁻¹, and that vibration's kinetic energy is 54% O and 46% P."]}, "run_times": {"this_calculation": ["Our DFT code, LDA DFPT Γ-point phonons, permittivity and Born charges with their ground state (12 atoms, 4×4×4 k-mesh, 4×4×4 k-mesh for the density and further k-points of its own for the field's response): 17 s on 4 vCPUs (AMD EPYC)."]}}